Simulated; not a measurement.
{"series": "Core levels after adsorption of ZrCp(NMe2)3 on amorphous SiO₂", "what_changes": "how the surface is ended", "about": "These values are gathered from the members' own records, and the series may have further members that aren't given here. A pair of members is compared in the methods that have both. The methods disagree on it if two put it in opposite orders, each by more than any stated margin, and it's otherwise too close to tell if one is within that margin. Signs are counted likewise. A percentage is null where the mean size is within the margin. Agreement between methods doesn't show that they're right.", "quantities": [{"quantity": "Zr 3d5/2 binding energy from the clean face's vacuum level, in eV", "methods_and_checks": ["Plane-wave PAW DFT in VASP 6.6.1, as the difference of total energies with and without a core hole, corrected on a surface for the hole's periodic images. Each functional takes the same structure, which r²SCAN+rVV10 in our DFT code relaxed, mostly from a learned potential's proposal. Each element's binding energies are tied to one measured line, so the functionals' agreement on their size shows little, and it's their changes between members that test them. The runs have a frozen core, and on our test molecules r²SCAN's 2p shifts of Al, Si, P and S were on average 6 to 7% larger than all-electron PySCF's, by up to 0.6 eV, and some metals' were off by as large a share or more. A small shift whose initial- and final-state parts nearly cancel can be off by a larger one. A member with unlike atoms of an element gives the sort that its note names. Unless the quantity names an element, that atom can be of another element from one member to the next, as the one that binds comes first. Outside metals each face has its own zero, its vacuum level, so a change of binding energy between faces includes that of their potentials, and spectra wouldn't show it as it stands. Members can differ in their site and coverage, and their own records have the known errors."], "members": [{"member": "amorphous SiO₂ with 4.1 Si–CH₃ per nm²", "note": "3d5/2 of Zr in ZrCp(NMe2)3 (which has no bond to the surface), bonded to 3 N and 5 C; its sort is unchecked against measurements", "r²SCAN": 184.78, "HSE06": 184.74, "PBEsol": 184.46}, {"member": "amorphous SiO₂ with 4.1 OH per nm²", "note": "3d5/2 of Zr in ZrCp(NMe2)3 (which has no bond to the surface), bonded to 3 N and 5 C; its sort is unchecked against measurements", "r²SCAN": 186.33, "HSE06": 186.27, "PBEsol": 186.02}, {"member": "dried amorphous SiO₂, with strained, exposed Si and 1.4 free OH per nm²", "note": "3d5/2 of Zr in ZrCp(NMe2)3, bonded to 3 N and 5 C, and to O of the surface; its own record has a doubt; its sort is unchecked against measurements", "r²SCAN": 187.53, "HSE06": 187.52, "PBEsol": 187.19}], "agreement": {"margin": 0.1, "all methods": {"on_each_member's_sign": {"agree": 3, "disagree": 0}, "on_each_pair's_order": {"agree": 3, "disagree": 0}}, "HSE06 against r²SCAN": {"on_each_member's_sign": {"agree": 3, "disagree": 0}, "on_each_pair's_order": {"agree": 3, "disagree": 0}, "mean_difference": -0.0367, "mean_absolute_difference_as_percent_of_the_mean_size": 0.0, "mean_absolute_difference_in_changes_between_members_as_percent_of_their_mean_size": 1.8}, "PBEsol against r²SCAN": {"on_each_member's_sign": {"agree": 3, "disagree": 0}, "on_each_pair's_order": {"agree": 3, "disagree": 0}, "mean_difference": -0.323, "mean_absolute_difference_as_percent_of_the_mean_size": 0.2, "mean_absolute_difference_in_changes_between_members_as_percent_of_their_mean_size": 1.1}}}, {"quantity": "shift from free ZrCp(NMe2)3's Zr bonded to 3 N and 5 C, in eV", "methods_and_checks": ["Plane-wave PAW DFT in VASP 6.6.1, as the difference of total energies with and without a core hole, corrected on a surface for the hole's periodic images. Each functional takes the same structure, which r²SCAN+rVV10 in our DFT code relaxed, mostly from a learned potential's proposal. Each element's binding energies are tied to one measured line, so the functionals' agreement on their size shows little, and it's their changes between members that test them. The runs have a frozen core, and on our test molecules r²SCAN's 2p shifts of Al, Si, P and S were on average 6 to 7% larger than all-electron PySCF's, by up to 0.6 eV, and some metals' were off by as large a share or more. A small shift whose initial- and final-state parts nearly cancel can be off by a larger one. A member with unlike atoms of an element gives the sort that its note names. Unless the quantity names an element, that atom can be of another element from one member to the next, as the one that binds comes first. Outside metals each face has its own zero, its vacuum level, so a change of binding energy between faces includes that of their potentials, and spectra wouldn't show it as it stands. Members can differ in their site and coverage, and their own records have the known errors."], "members": [{"member": "amorphous SiO₂ with 4.1 Si–CH₃ per nm²", "note": "3d5/2 of Zr in ZrCp(NMe2)3 (which has no bond to the surface), bonded to 3 N and 5 C; counted from free ZrCp(NMe2)3's Zr bonded to 3 N and 5 C; its sort is unchecked against measurements", "r²SCAN": -0.68, "HSE06": -0.66, "PBEsol": -0.73}, {"member": "amorphous SiO₂ with 4.1 OH per nm²", "note": "3d5/2 of Zr in ZrCp(NMe2)3 (which has no bond to the surface), bonded to 3 N and 5 C; counted from free ZrCp(NMe2)3's Zr bonded to 3 N and 5 C; its sort is unchecked against measurements", "r²SCAN": 0.87, "HSE06": 0.87, "PBEsol": 0.83}, {"member": "dried amorphous SiO₂, with strained, exposed Si and 1.4 free OH per nm²", "note": "3d5/2 of Zr in ZrCp(NMe2)3, bonded to 3 N and 5 C, and to O of the surface; counted from free ZrCp(NMe2)3's Zr bonded to 3 N and 5 C; its own record has a doubt; its sort is unchecked against measurements", "r²SCAN": 2.07, "HSE06": 2.12, "PBEsol": 2.0}], "agreement": {"margin": 0.1, "all methods": {"on_each_member's_sign": {"agree": 3, "disagree": 0}, "on_each_pair's_order": {"agree": 3, "disagree": 0}}, "HSE06 against r²SCAN": {"on_each_member's_sign": {"agree": 3, "disagree": 0}, "on_each_pair's_order": {"agree": 3, "disagree": 0}, "mean_difference": 0.0233, "mean_absolute_difference_as_percent_of_the_mean_size": 1.9, "mean_absolute_difference_in_changes_between_members_as_percent_of_their_mean_size": 1.8}, "PBEsol against r²SCAN": {"on_each_member's_sign": {"agree": 3, "disagree": 0}, "on_each_pair's_order": {"agree": 3, "disagree": 0}, "mean_difference": -0.0533, "mean_absolute_difference_as_percent_of_the_mean_size": 4.4, "mean_absolute_difference_in_changes_between_members_as_percent_of_their_mean_size": 1.1}}}, {"quantity": "N 1s binding energy from the clean face's vacuum level, in eV", "methods_and_checks": ["Plane-wave PAW DFT in VASP 6.6.1, as the difference of total energies with and without a core hole, corrected on a surface for the hole's periodic images. Each functional takes the same structure, which r²SCAN+rVV10 in our DFT code relaxed, mostly from a learned potential's proposal. Each element's binding energies are tied to one measured line, so the functionals' agreement on their size shows little, and it's their changes between members that test them. The runs have a frozen core, and on our test molecules r²SCAN's 2p shifts of Al, Si, P and S were on average 6 to 7% larger than all-electron PySCF's, by up to 0.6 eV, and some metals' were off by as large a share or more. A small shift whose initial- and final-state parts nearly cancel can be off by a larger one. A member with unlike atoms of an element gives the sort that its note names. Unless the quantity names an element, that atom can be of another element from one member to the next, as the one that binds comes first. Outside metals each face has its own zero, its vacuum level, so a change of binding energy between faces includes that of their potentials, and spectra wouldn't show it as it stands. Members can differ in their site and coverage, and their own records have the known errors."], "members": [{"member": "amorphous SiO₂ with 4.1 Si–CH₃ per nm²", "note": "1s of N in ZrCp(NMe2)3 (which has no bond to the surface), bonded to 2 C and Zr; its sort is unchecked against measurements", "r²SCAN": 402.05, "HSE06": 402.07, "PBEsol": 402.2}, {"member": "amorphous SiO₂ with 4.1 OH per nm²", "note": "1s of N in ZrCp(NMe2)3 (which has no bond to the surface), bonded to 2 C and Zr; its sort is unchecked against measurements", "r²SCAN": 403.46, "HSE06": 403.46, "PBEsol": 403.6}, {"member": "dried amorphous SiO₂, with strained, exposed Si and 1.4 free OH per nm²", "note": "1s of N in ZrCp(NMe2)3, bonded to 2 C and Zr, and to Si of the surface; its own record has a doubt; its sort is unchecked against measurements", "r²SCAN": 405.02, "HSE06": 405.11, "PBEsol": 405.15}], "agreement": {"margin": 0.1, "all methods": {"on_each_member's_sign": {"agree": 3, "disagree": 0}, "on_each_pair's_order": {"agree": 3, "disagree": 0}}, "HSE06 against r²SCAN": {"on_each_member's_sign": {"agree": 3, "disagree": 0}, "on_each_pair's_order": {"agree": 3, "disagree": 0}, "mean_difference": 0.0367, "mean_absolute_difference_as_percent_of_the_mean_size": 0.0, "mean_absolute_difference_in_changes_between_members_as_percent_of_their_mean_size": 3.0}, "PBEsol against r²SCAN": {"on_each_member's_sign": {"agree": 3, "disagree": 0}, "on_each_pair's_order": {"agree": 3, "disagree": 0}, "mean_difference": 0.14, "mean_absolute_difference_as_percent_of_the_mean_size": 0.0, "mean_absolute_difference_in_changes_between_members_as_percent_of_their_mean_size": 0.7}}}, {"quantity": "shift from free ZrCp(NMe2)3's N bonded to 2 C and Zr, in eV", "methods_and_checks": ["Plane-wave PAW DFT in VASP 6.6.1, as the difference of total energies with and without a core hole, corrected on a surface for the hole's periodic images. Each functional takes the same structure, which r²SCAN+rVV10 in our DFT code relaxed, mostly from a learned potential's proposal. Each element's binding energies are tied to one measured line, so the functionals' agreement on their size shows little, and it's their changes between members that test them. The runs have a frozen core, and on our test molecules r²SCAN's 2p shifts of Al, Si, P and S were on average 6 to 7% larger than all-electron PySCF's, by up to 0.6 eV, and some metals' were off by as large a share or more. A small shift whose initial- and final-state parts nearly cancel can be off by a larger one. A member with unlike atoms of an element gives the sort that its note names. Unless the quantity names an element, that atom can be of another element from one member to the next, as the one that binds comes first. Outside metals each face has its own zero, its vacuum level, so a change of binding energy between faces includes that of their potentials, and spectra wouldn't show it as it stands. Members can differ in their site and coverage, and their own records have the known errors."], "members": [{"member": "amorphous SiO₂ with 4.1 Si–CH₃ per nm²", "note": "1s of N in ZrCp(NMe2)3 (which has no bond to the surface), bonded to 2 C and Zr; counted from free ZrCp(NMe2)3's N bonded to 2 C and Zr (the mean of 3 such atoms, at 402.79 eV in r²SCAN, which lie from 402.59 to 402.92); its sort is unchecked against measurements", "r²SCAN": -0.74, "HSE06": -0.73, "PBEsol": -0.79}, {"member": "amorphous SiO₂ with 4.1 OH per nm²", "note": "1s of N in ZrCp(NMe2)3 (which has no bond to the surface), bonded to 2 C and Zr; counted from free ZrCp(NMe2)3's N bonded to 2 C and Zr (the mean of 3 such atoms, at 402.79 eV in r²SCAN, which lie from 402.59 to 402.92); its sort is unchecked against measurements", "r²SCAN": 0.66, "HSE06": 0.65, "PBEsol": 0.61}, {"member": "dried amorphous SiO₂, with strained, exposed Si and 1.4 free OH per nm²", "note": "1s of N in ZrCp(NMe2)3, bonded to 2 C and Zr, and to Si of the surface; counted from free ZrCp(NMe2)3's N bonded to 2 C and Zr (the mean of 3 such atoms, at 402.79 eV in r²SCAN, which lie from 402.59 to 402.92); its own record has a doubt; its sort is unchecked against measurements", "r²SCAN": 2.22, "HSE06": 2.3, "PBEsol": 2.16}], "agreement": {"margin": 0.1, "all methods": {"on_each_member's_sign": {"agree": 3, "disagree": 0}, "on_each_pair's_order": {"agree": 3, "disagree": 0}}, "HSE06 against r²SCAN": {"on_each_member's_sign": {"agree": 3, "disagree": 0}, "on_each_pair's_order": {"agree": 3, "disagree": 0}, "mean_difference": 0.0267, "mean_absolute_difference_as_percent_of_the_mean_size": 2.8, "mean_absolute_difference_in_changes_between_members_as_percent_of_their_mean_size": 3.0}, "PBEsol against r²SCAN": {"on_each_member's_sign": {"agree": 3, "disagree": 0}, "on_each_pair's_order": {"agree": 3, "disagree": 0}, "mean_difference": -0.0533, "mean_absolute_difference_as_percent_of_the_mean_size": 4.4, "mean_absolute_difference_in_changes_between_members_as_percent_of_their_mean_size": 0.3}}}, {"quantity": "C 1s binding energy from the clean face's vacuum level, in eV", "methods_and_checks": ["Plane-wave PAW DFT in VASP 6.6.1, as the difference of total energies with and without a core hole, corrected on a surface for the hole's periodic images. Each functional takes the same structure, which r²SCAN+rVV10 in our DFT code relaxed, mostly from a learned potential's proposal. Each element's binding energies are tied to one measured line, so the functionals' agreement on their size shows little, and it's their changes between members that test them. The runs have a frozen core, and on our test molecules r²SCAN's 2p shifts of Al, Si, P and S were on average 6 to 7% larger than all-electron PySCF's, by up to 0.6 eV, and some metals' were off by as large a share or more. A small shift whose initial- and final-state parts nearly cancel can be off by a larger one. A member with unlike atoms of an element gives the sort that its note names. Unless the quantity names an element, that atom can be of another element from one member to the next, as the one that binds comes first. Outside metals each face has its own zero, its vacuum level, so a change of binding energy between faces includes that of their potentials, and spectra wouldn't show it as it stands. Members can differ in their site and coverage, and their own records have the known errors."], "members": [{"member": "amorphous SiO₂ with 4.1 Si–CH₃ per nm²", "note": "1s of C in ZrCp(NMe2)3 (which has no bond to the surface), bonded to 3 H and N; its sort is unchecked against measurements", "r²SCAN": 289.92, "HSE06": 289.93, "PBEsol": 289.86}, {"member": "amorphous SiO₂ with 4.1 OH per nm²", "note": "1s of C in ZrCp(NMe2)3 (which has no bond to the surface), bonded to 3 H and N; its sort is unchecked against measurements", "r²SCAN": 291.33, "HSE06": 291.34, "PBEsol": 291.27}, {"member": "dried amorphous SiO₂, with strained, exposed Si and 1.4 free OH per nm²", "note": "1s of C in ZrCp(NMe2)3, bonded to 3 H and N; its own record has a doubt; its sort is unchecked against measurements", "r²SCAN": 291.7, "HSE06": 291.74, "PBEsol": 291.63}], "agreement": {"margin": 0.1, "all methods": {"on_each_member's_sign": {"agree": 3, "disagree": 0}, "on_each_pair's_order": {"agree": 3, "disagree": 0}}, "HSE06 against r²SCAN": {"on_each_member's_sign": {"agree": 3, "disagree": 0}, "on_each_pair's_order": {"agree": 3, "disagree": 0}, "mean_difference": 0.02, "mean_absolute_difference_as_percent_of_the_mean_size": 0.0, "mean_absolute_difference_in_changes_between_members_as_percent_of_their_mean_size": 1.7}, "PBEsol against r²SCAN": {"on_each_member's_sign": {"agree": 3, "disagree": 0}, "on_each_pair's_order": {"agree": 3, "disagree": 0}, "mean_difference": -0.0633, "mean_absolute_difference_as_percent_of_the_mean_size": 0.0, "mean_absolute_difference_in_changes_between_members_as_percent_of_their_mean_size": 0.6}}}, {"quantity": "shift from free ZrCp(NMe2)3's C bonded to 3 H and N, in eV", "methods_and_checks": ["Plane-wave PAW DFT in VASP 6.6.1, as the difference of total energies with and without a core hole, corrected on a surface for the hole's periodic images. Each functional takes the same structure, which r²SCAN+rVV10 in our DFT code relaxed, mostly from a learned potential's proposal. Each element's binding energies are tied to one measured line, so the functionals' agreement on their size shows little, and it's their changes between members that test them. The runs have a frozen core, and on our test molecules r²SCAN's 2p shifts of Al, Si, P and S were on average 6 to 7% larger than all-electron PySCF's, by up to 0.6 eV, and some metals' were off by as large a share or more. A small shift whose initial- and final-state parts nearly cancel can be off by a larger one. A member with unlike atoms of an element gives the sort that its note names. Unless the quantity names an element, that atom can be of another element from one member to the next, as the one that binds comes first. Outside metals each face has its own zero, its vacuum level, so a change of binding energy between faces includes that of their potentials, and spectra wouldn't show it as it stands. Members can differ in their site and coverage, and their own records have the known errors."], "members": [{"member": "amorphous SiO₂ with 4.1 Si–CH₃ per nm²", "note": "1s of C in ZrCp(NMe2)3 (which has no bond to the surface), bonded to 3 H and N; counted from free ZrCp(NMe2)3's C bonded to 3 H and N; its sort is unchecked against measurements", "r²SCAN": -0.9, "HSE06": -0.88, "PBEsol": -0.95}, {"member": "amorphous SiO₂ with 4.1 OH per nm²", "note": "1s of C in ZrCp(NMe2)3 (which has no bond to the surface), bonded to 3 H and N; counted from free ZrCp(NMe2)3's C bonded to 3 H and N; its sort is unchecked against measurements", "r²SCAN": 0.52, "HSE06": 0.54, "PBEsol": 0.47}, {"member": "dried amorphous SiO₂, with strained, exposed Si and 1.4 free OH per nm²", "note": "1s of C in ZrCp(NMe2)3, bonded to 3 H and N; counted from free ZrCp(NMe2)3's C bonded to 3 H and N; its own record has a doubt; its sort is unchecked against measurements", "r²SCAN": 0.89, "HSE06": 0.94, "PBEsol": 0.83}], "agreement": {"margin": 0.1, "all methods": {"on_each_member's_sign": {"agree": 3, "disagree": 0}, "on_each_pair's_order": {"agree": 3, "disagree": 0}}, "HSE06 against r²SCAN": {"on_each_member's_sign": {"agree": 3, "disagree": 0}, "on_each_pair's_order": {"agree": 3, "disagree": 0}, "mean_difference": 0.03, "mean_absolute_difference_as_percent_of_the_mean_size": 3.9, "mean_absolute_difference_in_changes_between_members_as_percent_of_their_mean_size": 1.7}, "PBEsol against r²SCAN": {"on_each_member's_sign": {"agree": 3, "disagree": 0}, "on_each_pair's_order": {"agree": 3, "disagree": 0}, "mean_difference": -0.0533, "mean_absolute_difference_as_percent_of_the_mean_size": 6.9, "mean_absolute_difference_in_changes_between_members_as_percent_of_their_mean_size": 0.6}}}, {"quantity": "shift from free ZrCp(NMe2)3's C bonded to H, 2 C and Zr, in eV", "methods_and_checks": ["Plane-wave PAW DFT in VASP 6.6.1, as the difference of total energies with and without a core hole, corrected on a surface for the hole's periodic images. Each functional takes the same structure, which r²SCAN+rVV10 in our DFT code relaxed, mostly from a learned potential's proposal. Each element's binding energies are tied to one measured line, so the functionals' agreement on their size shows little, and it's their changes between members that test them. The runs have a frozen core, and on our test molecules r²SCAN's 2p shifts of Al, Si, P and S were on average 6 to 7% larger than all-electron PySCF's, by up to 0.6 eV, and some metals' were off by as large a share or more. A small shift whose initial- and final-state parts nearly cancel can be off by a larger one. A member with unlike atoms of an element gives the sort that its note names. Unless the quantity names an element, that atom can be of another element from one member to the next, as the one that binds comes first. Outside metals each face has its own zero, its vacuum level, so a change of binding energy between faces includes that of their potentials, and spectra wouldn't show it as it stands. Members can differ in their site and coverage, and their own records have the known errors."], "members": [{"member": "amorphous SiO₂ with 4.1 Si–CH₃ per nm²", "note": "1s of C in ZrCp(NMe2)3 (which has no bond to the surface), bonded to H, 2 C and Zr; counted from free ZrCp(NMe2)3's C bonded to H, 2 C and Zr; its sort is unchecked against measurements", "r²SCAN": -0.83, "HSE06": -0.81, "PBEsol": -0.87}, {"member": "amorphous SiO₂ with 4.1 OH per nm²", "note": "1s of C in ZrCp(NMe2)3 (which has no bond to the surface), bonded to H, 2 C and Zr; counted from free ZrCp(NMe2)3's C bonded to H, 2 C and Zr; its sort is unchecked against measurements", "r²SCAN": 0.67, "HSE06": 0.69, "PBEsol": 0.64}, {"member": "dried amorphous SiO₂, with strained, exposed Si and 1.4 free OH per nm²", "note": "1s of C in ZrCp(NMe2)3, bonded to H, 2 C and Zr; counted from free ZrCp(NMe2)3's C bonded to H, 2 C and Zr; its own record has a doubt; its sort is unchecked against measurements", "r²SCAN": 1.34, "HSE06": 1.37, "PBEsol": 1.29}], "agreement": {"margin": 0.1, "all methods": {"on_each_member's_sign": {"agree": 3, "disagree": 0}, "on_each_pair's_order": {"agree": 3, "disagree": 0}}, "HSE06 against r²SCAN": {"on_each_member's_sign": {"agree": 3, "disagree": 0}, "on_each_pair's_order": {"agree": 3, "disagree": 0}, "mean_difference": 0.0233, "mean_absolute_difference_as_percent_of_the_mean_size": 2.5, "mean_absolute_difference_in_changes_between_members_as_percent_of_their_mean_size": 0.5}, "PBEsol against r²SCAN": {"on_each_member's_sign": {"agree": 3, "disagree": 0}, "on_each_pair's_order": {"agree": 3, "disagree": 0}, "mean_difference": -0.04, "mean_absolute_difference_as_percent_of_the_mean_size": 4.2, "mean_absolute_difference_in_changes_between_members_as_percent_of_their_mean_size": 0.9}}}]}